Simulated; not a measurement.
{"formula": "YCoRh2Ga4", "space_group": "R-3m", "property": "plasma frequency and Fermi velocity", "method": {"name": "r²SCAN", "program": "The DFT code and BoltzTraP2 26.3.1", "known_error": "In our tests on 28 metals, its plasma frequencies missed the measured ones by 13% in the median and were mostly too high, most of all in the magnets Fe and FeSn, at 1.7 and 2.6 times the measured."}, "notes": ["BoltzTraP2 interpolated the bands from 4433 irreducible k-points. The sums over the Fermi surface are at 300 K, without spin–orbit coupling, averaged over magnetic domains. The plasma frequency is Drude's, unscreened. All electrons are taken to have one mean free path λ, which isn't calculated. Correlations that make electrons heavier are left out.", "These are the figures of the magnetic order that is given, and can change much with that order.", "The remaining notes are on the crystal's structure and ground state.", "r²SCAN puts the magnetic metals Cr, Fe and Co too low in energy beside many of their compounds, so one that has been made can seem unstable, most of all where that element is among its competing phases.", "A non-collinear magnetic order, of which none was calculated, may be lower.", "r²SCAN can give a metal moments that are too large, or that the real one lacks, and can choose the wrong order."], "structure": {"cell": {"a": 4.149, "c": 25.545}, "sites": [["Y", "3a", 0, 0, 0], ["Co", "3b", 0, 0, 0.5], ["Rh", "6c", 0, 0, 0.2346], ["Ga", "6c", 0, 0, 0.1341], ["Ga", "6c", 0, 0, 0.4024]], "relaxed_in": "r²SCAN", "starting_structure": "a calculated one from the Alexandria database"}, "values": {"plasma_frequency_eV": 3.21, "rms_fermi_velocity_1e5_m_per_s": 3.93, "resistivity_times_mean_free_path_1e-16_ohm_m2": 20.4, "lowest_plasma_frequency_eV": 1.62, "highest_plasma_frequency_eV": 3.76, "resistivity_times_mean_free_path_along_best_axis_1e-16_ohm_m2": 15.1, "resistivity_times_mean_free_path_along_worst_axis_1e-16_ohm_m2": 68.2}, "ground_state": {"method": "r²SCAN", "program": "dft", "energy_above_hull_meV_per_atom": 83, "magnetic_order": "antiferromagnetic"}, "notes_on_the_results": {"notes": ["The plasma frequency is 3.76 eV in the ab plane and 1.62 along c, with a root mean square of 3.21. On their own k-mesh, these sums have 0.40 states per eV and atom at the Fermi level.", "The resistivity times λ is 15.1 × 10⁻¹⁶ Ω m² in the ab plane and 68.2 along c, with a harmonic mean of 20.4."]}, "run_times": {"this_property": ["r²SCAN single point with band energies, 21 runs (16 atoms, 336 k-points, spin-polarised): from 30 s (bands at 84 k-points) to 2.0 min (bands at 493 k-points) on 16 vCPUs, summing to 26 min.", "BoltzTraP2, band interpolation and Boltzmann transport, 4 runs (16 atoms, 18 bands): from 3 s (84 irreducible k-points) to 19 s (1,661 irreducible k-points) on 4 vCPUs (AMD EPYC), summing to 33 s.", "BoltzTraP2, band interpolation and Boltzmann transport (16 atoms, 18 bands, 4,433 irreducible k-points): 58 s on 32 vCPUs (AMD EPYC).", "Together these used 7.5 vCPU-hours."]}}